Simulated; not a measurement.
{"formula": "MgNiAs", "space_group": "R-3m", "property": "Bader charges", "method": {"name": "r²SCAN, with Bader's analysis of the density", "program": "our DFT code", "known_error": "In our tests on over 100 crystals, our DFT code's and VASP's mean charges of an element differed by 0.01 e in the median, and by about 0.3 e at most, in perchlorates, where our DFT code's match a calculation with all the electrons."}, "notes": ["Sites are numbered by element in the order of the structure's list, and are given only where an element's atoms differ by 0.05 e or more.", "A Bader charge is not an oxidation state: in a salt it's usually smaller, and in an alloy it also counts how the atoms share the space.", "Our own script averages the atoms' charges, and gives any maximum of the density on a bond between two like atoms of a non-metal or metalloid to those atoms.", "Electrons between the atoms, as in an electride, count as an atom's unless the density has a maximum there."], "caution": "The crystal's structure or ground state is in some doubt; see the notes after the results.", "values": {"mean_charges_e": {"Mg": 1.64, "Ni": -0.32, "As": -1.32}, "charges_of_unlike_sites_e": {"As1": -0.66, "As2": -1.98}, "mean_basin_volumes_Å3": {"Mg": 5.8, "Ni": 14.1, "As": 26.7}}, "structure": {"cell": {"a": 4.052, "c": 19.646}, "sites": [["Mg", "6c", 0, 0, 0.2288], ["Ni", "6c", 0, 0, 0.3629], ["As", "3a", 0, 0, 0], ["As", "3b", 0, 0, 0.5]], "relaxed_in": "r²SCAN", "starting_structure": "a calculated one from the Alexandria database"}, "ground_state": {"method": "r²SCAN", "program": "our DFT code", "energy_above_hull_meV_per_atom": 31, "magnetic_order": "none"}, "notes_on_the_results": {"notes": ["The remaining notes are on the crystal's structure and ground state.", "Another structure of this formula, one from OQMD in space group P4/nmm, lies 20 meV per atom below the crystal."]}, "run_times": {"this_property": ["Our DFT code, r²SCAN single point with Bader charges (6 atoms, 864 k-points): 11 s on 4 vCPUs (AMD EPYC)."]}}